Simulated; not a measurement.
{"material": "amorphous Al₀.₅Ti₀.₅O₁.₀₇N₀.₄₆ on GaN", "family": "amorphous insulators on GaN and silicon carbide", "design": {"channel": "GaN", "host": "Ti", "guest": "Al", "share": 0.5, "nitrogen": 0.3}, "what": "one cell of amorphous Al₀.₅Ti₀.₅O₁.₀₇N₀.₄₆", "formula": "Al23Ti23N21O49", "method": "Quenched from the melt with the learned potential PET-MAD, which also gave the vibrations, and relaxed with its cell in r²SCAN (our DFT code). The gap with vibrations is from one snapshot, so its difference from the gap at rest is noisy. A gap is at Γ. It passes over one filled level for every 20 anions, and up to as many empty ones that are spread over fewer than ten atoms. The optical permittivity is from r²SCAN in VASP.", "check_against_measurements": {"summary": "Barriers for holes were compared with 18 photoemission values from three groups, mostly of simple oxides on GaN. A change of insulator within one group's values was 0.63 eV off, against 1.03 eV for predicting no change, but among the metal oxides alone it was hardly better than predicting no change. Barriers for electrons failed the same check (1.6 eV off, no better than no change), and oxynitrides, the interface's own dipole and the other properties are unchecked.", "properties": {"barrier for holes": {"bar": "missed, with an error in a change of 0.63 eV, where 0.5 was allowed and predicting no change gives 1.03", "least_change_taken_as_resolved": "0.65 eV"}}, "failed": {"barrier for electrons": "an error in a change of 1.63 eV, against a bar of 0.50 and 1.60 for predicting no change"}}, "known_limit": "Against 12 measured cases on GaN and SiC, ten of this method's conduction edges were within about 0.8 eV, as often high as low. MgO's was about 3 eV too low, and that of an oxide of Al and Ti 1.5 eV too high. So a change in the barrier for electrons between insulators was no better than predicting none.", "caveats": ["By our own rule, a cell is partly crystallised if its cations' strongest Bragg peak is over half a perfect crystal's. Glassy ones have 0.15 to 0.4 of it, and some lie between.", "The hybrid's gaps of these glasses can miss those of real films by about 2 eV either way. Silica's is 9.9 eV against a measured 8.9 (Afanas'ev and Stesmans, 2000), and MgO's barriers on GaN are 2.3 eV for holes and 0.1 for electrons, against a measured 1.2 and 2.8 (Supardan and colleagues, 2019)."], "quench_ps": 14.4, "partly_crystallised": false, "density_g_cm3": 3.431, "optical_permittivity_zz": 4.782, "gap_ev": {"r2scan": 2.865, "hse06": 3.853, "dielectric_dependent_pbe0": 4.259, "dielectric_dependent_pbe0_with_vibrations": 3.837}, "cations": {"Al": {"anions_around": 4.348, "median_bond_angstrom": 1.83}, "Ti": {"anions_around": 5.348, "median_bond_angstrom": 1.97}}, "largest_force_left_ev_angstrom": 0.036, "structure_from_learned_potential": {"lattice_angstrom": [[11.085, 0.0, 0.0], [0.0, 11.085, 0.0], [0.0, 0.0, 11.085]], "sites_fractional": [["O", 0.9125, 0.9545, 0.2485], ["Ti", 0.042, 0.1256, 0.4731], ["O", 0.7622, 0.0099, 0.7346], ["Al", 0.0415, 0.0498, 0.9123], ["Al", 0.359, 0.6214, 0.9182], ["O", 0.5122, 0.7618, 0.3689], ["Ti", 0.8357, 0.5266, 0.5413], ["Al", 0.9477, 0.886, 0.1083], ["Al", 0.1847, 0.8883, 0.571], ["O", 0.8026, 0.2491, 0.6966], ["O", 0.4043, 0.001, 0.4359], ["O", 0.9692, 0.6916, 0.3552], ["N", 0.2931, 0.2456, 0.7617], ["O", 0.9198, 0.401, 0.4751], ["Ti", 0.5941, 0.0727, 0.8244], ["N", 0.9651, 0.1989, 0.9062], ["O", 0.057, 0.8065, 0.6193], ["Ti", 0.0128, 0.0986, 0.2215], ["O", 0.1838, 0.0466, 0.5611], ["N", 0.1305, 0.0617, 0.3291], ["O", 0.3463, 0.4462, 0.3761], ["Ti", 0.4381, 0.3167, 0.6608], ["O", 0.8196, 0.399, 0.8931], ["Al", 0.304, 0.1435, 0.896], ["O", 0.4258, 0.2258, 0.5207], ["O", 0.5348, 0.9227, 0.6295], ["Al", 0.3447, 0.2362, 0.1565], ["Al", 0.3763, 0.5262, 0.5141], ["O", 0.9622, 0.9264, 0.8461], ["Ti", 0.2052, 0.5154, 0.2826], ["O", 0.0612, 0.4172, 0.6896], ["Al", 0.5751, 0.7531, 0.87], ["Ti", 0.8447, 0.3041, 0.2766], ["O", 0.3263, 0.5072, 0.8195], ["N", 0.2352, 0.6493, 0.0218], ["Al", 0.7004, 0.3325, 0.7914], ["O", 0.324, 0.2086, 0.313], ["O", 0.304, 0.8736, 0.672], ["N", 0.7459, 0.839, 0.4939], ["O", 0.8447, 0.4782, 0.2386], ["Ti", 0.44, 0.472, 0.1569], ["O", 0.6645, 0.0794, 0.4643], ["Ti", 0.8063, 0.999, 0.3953], ["O", 0.6941, 0.9078, 0.2801], ["Al", 0.4358, 0.7782, 0.6613], ["O", 0.5414, 0.1595, 0.6934], ["Al", 0.1777, 0.1273, 0.6985], ["Ti", 0.6701, 0.761, 0.3646], ["O", 0.7232, 0.591, 0.4292], ["O", 0.1097, 0.437, 0.9327], ["N", 0.5548, 0.8087, 0.0697], ["N", 0.6735, 0.2036, 0.9111], ["Ti", 0.2216, 0.4056, 0.7564], ["Al", 0.3018, 0.3007, 0.4423], ["O", 0.7643, 0.6987, 0.1943], ["N", 0.4116, 0.7561, 0.839], ["N", 0.5893, 0.7004, 0.6926], ["O", 0.0626, 0.5174, 0.1558], ["N", 0.9162, 0.0176, 0.522], ["Al", 0.8291, 0.257, 0.9775], ["Ti", 0.8093, 0.5802, 0.8372], ["O", 0.1946, 0.7938, 0.4436], ["O", 0.1398, 0.2856, 0.4622], ["N", 0.4424, 0.0497, 0.9104], ["N", 0.2931, 0.4102, 0.6017], ["O", 0.9573, 0.6157, 0.5829], ["Ti", 0.6205, 0.6543, 0.0924], ["O", 0.1351, 0.5447, 0.4451], ["O", 0.2895, 0.8798, 0.024], ["Al", 0.5959, 0.5343, 0.6781], ["Ti", 0.9249, 0.633, 0.2189], ["Al", 0.0646, 0.6957, 0.4882], ["N", 0.6853, 0.635, 0.9337], ["O", 0.1445, 0.7729, 0.8395], ["O", 0.8098, 0.9023, 0.0266], ["O", 0.4918, 0.2984, 0.1184], ["O", 0.3114, 0.8717, 0.2559], ["N", 0.0331, 0.7436, 0.1123], ["Al", 0.073, 0.4174, 0.5256], ["Ti", 0.6904, 0.8369, 0.6474], ["Al", 0.3478, 0.7586, 0.3772], ["Ti", 0.4426, 0.9573, 0.0532], ["O", 0.5564, 0.3965, 0.7684], ["N", 0.2683, 0.3964, 0.1657], ["O", 0.6395, 0.8984, 0.8592], ["Ti", 0.9581, 0.2948, 0.7639], ["O", 0.0404, 0.0104, 0.0674], ["N", 0.2928, 0.6466, 0.2548], ["N", 0.1893, 0.0366, 0.8381], ["O", 0.5141, 0.4659, 0.5624], ["O", 0.2451, 0.2218, 0.0234], ["O", 0.0125, 0.2679, 0.1592], ["N", 0.0206, 0.1767, 0.665], ["Al", 0.8633, 0.1017, 0.6539], ["Al", 0.9964, 0.7801, 0.7674], ["Al", 0.6964, 0.4866, 0.312], ["Ti", 0.3018, 0.0333, 0.3112], ["N", 0.5726, 0.5371, 0.2234], ["O", 0.8239, 0.7725, 0.7589], ["O", 0.7048, 0.3325, 0.3478], ["O", 0.4669, 0.5616, 0.0224], ["N", 0.7576, 0.4988, 0.6927], ["N", 0.9069, 0.1622, 0.3465], ["O", 0.9666, 0.6377, 0.8664], ["Al", 0.6796, 0.9118, 0.1232], ["Al", 0.6164, 0.2035, 0.073], ["O", 0.7664, 0.2501, 0.1251], ["O", 0.3761, 0.6827, 0.5353], ["Al", 0.8039, 0.9048, 0.8603], ["Ti", 0.0822, 0.6063, 0.9968], ["Ti", 0.1319, 0.3498, 0.0726], ["Ti", 0.2684, 0.8697, 0.8449], ["Ti", 0.2185, 0.7696, 0.1396], ["Ti", 0.5212, 0.0678, 0.5339], ["O", 0.6006, 0.0482, 0.1021], ["O", 0.3709, 0.0723, 0.1547]]}, "structure_after_r2scan": {"lattice_angstrom": [[11.084, 0.036, 0.133], [0.036, 10.949, -0.173], [0.133, -0.173, 11.17]], "sites_fractional": [["O", 0.9161, 0.9515, 0.2487], ["Ti", 0.0457, 0.1219, 0.474], ["O", 0.7626, 0.0046, 0.7326], ["Al", 0.0396, 0.0523, 0.914], ["Al", 0.3637, 0.621, 0.918], ["O", 0.5147, 0.7639, 0.3657], ["Ti", 0.8315, 0.5248, 0.5342], ["Al", 0.9458, 0.8856, 0.105], ["Al", 0.1892, 0.8834, 0.5734], ["O", 0.8035, 0.246, 0.6985], ["O", 0.4061, 0.9966, 0.4365], ["O", 0.9725, 0.6908, 0.3551], ["N", 0.2901, 0.2459, 0.7611], ["O", 0.9204, 0.3966, 0.4702], ["Ti", 0.5907, 0.0742, 0.8236], ["N", 0.9647, 0.2038, 0.9106], ["O", 0.0603, 0.8033, 0.6229], ["Ti", 0.0159, 0.0973, 0.2231], ["O", 0.1855, 0.0424, 0.5605], ["N", 0.1327, 0.0589, 0.329], ["O", 0.3452, 0.4461, 0.3783], ["Ti", 0.4377, 0.3187, 0.6626], ["O", 0.8179, 0.4007, 0.8889], ["Al", 0.3016, 0.1466, 0.8951], ["O", 0.4252, 0.2238, 0.5228], ["O", 0.5362, 0.9235, 0.6312], ["Al", 0.3427, 0.2366, 0.1596], ["Al", 0.3776, 0.5258, 0.5162], ["O", 0.9602, 0.9269, 0.8471], ["Ti", 0.205, 0.5153, 0.2867], ["O", 0.0583, 0.417, 0.6917], ["Al", 0.5766, 0.753, 0.8635], ["Ti", 0.846, 0.3042, 0.2785], ["O", 0.3313, 0.5048, 0.8184], ["N", 0.2368, 0.6469, 0.0212], ["Al", 0.6991, 0.3325, 0.7925], ["O", 0.3264, 0.2081, 0.316], ["O", 0.3048, 0.8715, 0.675], ["N", 0.7457, 0.8371, 0.4922], ["O", 0.8459, 0.4777, 0.2378], ["Ti", 0.4339, 0.483, 0.159], ["O", 0.6632, 0.0841, 0.4641], ["Ti", 0.8079, 0.0082, 0.3896], ["O", 0.6952, 0.9134, 0.2799], ["Al", 0.4397, 0.7791, 0.6606], ["O", 0.5403, 0.1607, 0.6948], ["Al", 0.1772, 0.1251, 0.6991], ["Ti", 0.6723, 0.7635, 0.3601], ["O", 0.7206, 0.5924, 0.4264], ["O", 0.1136, 0.4354, 0.9327], ["N", 0.5535, 0.8099, 0.0748], ["N", 0.6701, 0.2061, 0.9116], ["Ti", 0.2196, 0.4077, 0.7574], ["Al", 0.3018, 0.3011, 0.4469], ["O", 0.7648, 0.6962, 0.193], ["N", 0.4125, 0.7575, 0.84], ["N", 0.5919, 0.7013, 0.6917], ["O", 0.0642, 0.5176, 0.155], ["N", 0.9159, 0.018, 0.517], ["Al", 0.8243, 0.2625, 0.977], ["Ti", 0.8089, 0.588, 0.826], ["O", 0.197, 0.7895, 0.4432], ["O", 0.1395, 0.2826, 0.4677], ["N", 0.4402, 0.0519, 0.9098], ["N", 0.2921, 0.4114, 0.6023], ["O", 0.9531, 0.613, 0.5802], ["Ti", 0.62, 0.6553, 0.0888], ["O", 0.1345, 0.5429, 0.4497], ["O", 0.2879, 0.8803, 0.0248], ["Al", 0.5966, 0.5329, 0.6762], ["Ti", 0.927, 0.6321, 0.2187], ["Al", 0.0632, 0.6945, 0.4888], ["N", 0.6847, 0.6369, 0.9279], ["O", 0.1446, 0.768, 0.8424], ["O", 0.8077, 0.9016, 0.0275], ["O", 0.4871, 0.3012, 0.1194], ["O", 0.3136, 0.8679, 0.2549], ["N", 0.0344, 0.7428, 0.1104], ["Al", 0.0687, 0.4179, 0.5288], ["Ti", 0.6935, 0.8396, 0.6441], ["Al", 0.3512, 0.757, 0.3742], ["Ti", 0.4412, 0.9578, 0.0499], ["O", 0.5567, 0.3982, 0.7674], ["N", 0.2643, 0.395, 0.1707], ["O", 0.638, 0.9016, 0.8649], ["Ti", 0.9565, 0.295, 0.7676], ["O", 0.0384, 0.0108, 0.0661], ["N", 0.3019, 0.6398, 0.2496], ["N", 0.1884, 0.0365, 0.8379], ["O", 0.5132, 0.4629, 0.5638], ["O", 0.2442, 0.2216, 0.0269], ["O", 0.0153, 0.2675, 0.1684], ["N", 0.0195, 0.1712, 0.6689], ["Al", 0.8647, 0.0979, 0.6545], ["Al", 0.9987, 0.7777, 0.7703], ["Al", 0.6945, 0.4884, 0.3072], ["Ti", 0.3051, 0.0329, 0.3142], ["N", 0.5734, 0.5375, 0.2179], ["O", 0.8251, 0.7687, 0.7592], ["O", 0.7043, 0.3359, 0.3489], ["O", 0.4682, 0.5662, 0.0236], ["N", 0.7579, 0.4963, 0.6868], ["N", 0.9045, 0.16, 0.3462], ["O", 0.9676, 0.6356, 0.8643], ["Al", 0.6767, 0.9164, 0.1253], ["Al", 0.614, 0.2078, 0.0747], ["O", 0.7643, 0.2533, 0.1249], ["O", 0.3814, 0.6843, 0.5329], ["Al", 0.8016, 0.9048, 0.8621], ["Ti", 0.0829, 0.6082, 0.9911], ["Ti", 0.1289, 0.3524, 0.076], ["Ti", 0.2675, 0.8686, 0.8465], ["Ti", 0.2202, 0.7681, 0.1388], ["Ti", 0.5206, 0.0677, 0.5347], ["O", 0.5971, 0.0518, 0.1017], ["O", 0.3663, 0.0701, 0.155]]}, "run_times": ["r²SCAN and HSE06 on the channel's crystal in our DFT code (4 atoms): 11 s on 16 vCPUs (Intel Xeon).", "melt, quench and vibrations of the glass with PET-MAD, 6 runs (116 atoms): 3,328 to 3,561 s each on 4 vCPUs (AMD EPYC).", "r²SCAN relaxation of the glass in our DFT code, 6 runs (116 atoms): 139 to 421 s each on 16 vCPUs (AMD EPYC, Intel Xeon).", "levels of the glass in our DFT code, once with HSE06 and twice with dielectric-dependent PBE0, 6 runs (116 atoms): 267 to 682 s each on 16 vCPUs (AMD EPYC, Intel Xeon).", "melt and quench of the insulator on the channel with PET-MAD, 10 runs (302 atoms): 737 to 1,775 s each on 16 vCPUs (AMD EPYC, Intel Xeon).", "r²SCAN relaxation of the stack in our DFT code, 10 runs (392 atoms): 481 to 1,069 s each on 16 vCPUs (Intel Xeon)."]}